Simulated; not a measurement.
{"formula": "EuCd2I6", "space_group": "R-3m", "property": "magnetic ordering temperature, exchange couplings and magnons", "method": {"name": "r²SCAN+U (U = 5.4 eV on Eu) linear response, with a classical Monte Carlo", "program": "The DFT code and UppASD 6.0.2", "known_error": "It gave 0.5 to 2.9 times the measured one, and came within a quarter for none."}, "notes": ["These values belong to the calculated collinear order, which may well not be the real one, and another order would have others.", "The spins are turned slightly, with all the electrons free to relax, and the energy is mapped on E = −Σ J e·e over pairs of unit vectors, so a positive J favours parallel spins.", "The Curie–Weiss temperature is much rougher than an ordering temperature, and can have the wrong sign where couplings compete.", "A coupling's neighbours are the number of such pairs that an atom of its first site has, on average.", "With the same couplings, quantum spins S would have mean-field and Curie–Weiss temperatures (S + 1)/S times as large as these classical ones.", "The model leaves out the spins' dipolar energy, which matters where they order at a few kelvin.", "With a U the couplings and magnons may still be too strong. Classical spins order too low, which can hide that in the temperature.", "The values leave out spin–orbit coupling.", "The remaining notes are on the crystal's structure and ground state.", "r²SCAN can make the volume of a compound of divalent Eu 5% too small.", "r²SCAN puts europium's filled 4f states too high, so the real gap may be much wider than r²SCAN's.", "The ground state's two gaps alone don't show whether spin–orbit coupling has inverted the bands.", "With spin–orbit coupling a gap in r²SCAN+rVV10 is usually too narrow, unless the bands are inverted, so it needn't be nearer the real one than the gap without.", "r²SCAN+rVV10 can choose the wrong magnetic order, or give one to a crystal that really has none."], "caution": "Some of these results are doubtful; see the notes after them.", "structure": {"cell": {"a": 4.347, "c": 62.801}, "sites": [["Eu", "3a", 0, 0, 0], ["Cd", "6c", 0, 0, 0.4461], ["I", "6c", 0, 0, 0.0861], ["I", "6c", 0, 0, 0.1939], ["I", "6c", 0, 0, 0.302]], "relaxed_in": "r²SCAN+rVV10", "starting_structure": "a calculated one, made by putting other elements into a structure from the Materials Project or the Crystallography Open Database and relaxing it with the learned potential PET-OMat"}, "values": {"curie_temperature_K": 7.5, "mean_field_temperature_K": 16, "curie_weiss_temperature_K": 16, "model_keeps_the_order": true, "magnon_bandwidth_meV": 1.8, "mean_spins_with_what_they_induce_μB": {"Eu": 7.0}, "chief_couplings": [{"pair": "Eu–Eu", "distance_Å": 4.35, "neighbours": 6, "J_meV": 0.69}]}, "ground_state": {"method": "r²SCAN+rVV10", "program": "dft", "energy_above_hull_meV_per_atom": 20, "magnetic_order": "ferromagnetic", "kind_of_order_is_decided_in_this_method": false}, "notes_on_the_results": {"notes": ["Europium's couplings are weak, so they can be sensitive to the PAW data, to the U, and to the orbitals on which that acts, which here are orthogonalised pseudo-atomic ones.", "In this calculation it is an insulator.", "All of one atom's couplings add up to: Eu +4.12 meV. The model fades them out between 7 and 14 Å, and each sum is of the faded ones, though the chief couplings are given whole.", "In the model this order is stable against every small turn, so no spiral, canting or other order lies lower.", "In one direction its order has next to no stiffness, since its layers or chains are hardly coupled or since couplings cancel, and a lone layer or chain of such spins never quite orders. So the Monte Carlo's figure is only an estimate: the temperature at which the order spreads across the finite sample that was simulated, or across one of its layers. Whether and where the real crystal orders would depend on its anisotropy and on quantum fluctuations, which are left out.", "The magnons are from linear spin-wave theory without anisotropy, and some spins twist almost freely, at least in one direction, so no stiffness is given for the long waves.", "The response is on a k-mesh of 64 points, with a smearing of 0.05 eV.", "The remaining notes are on the crystal's structure and ground state.", "The magnetic order is undecided, since the lowest states are too close to rank with confidence."]}, "run_times": {"this_property": ["r²SCAN+U single point (9 atoms, 49 k-points, spin-polarised, light settings): 9 s on 4 vCPUs (Intel Xeon).", "r²SCAN+U single point with exchange couplings (9 atoms, 64 k-points, spin-polarised): 9.2 min on 4 vCPUs (Intel Xeon).", "UppASD, classical Heisenberg Monte Carlo temperature scan with the model's ground state and spin waves (1 spin and 18 couplings per cell, supercells of some thousands of spins): 91 s on 2 vCPUs (AMD EPYC).", "Together these used 40 vCPU-minutes."]}}